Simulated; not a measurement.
{"formula": "Mn2PtS6", "space_group": "C2/m", "property": "surface energy and band edges", "of": {"face": "(2 0 -1)", "termination": "3 S, with Mn2Pt at 1.30 Å beneath it as cut"}, "method": {"name": "r²SCAN+rVV10 on a slab, with HSE06 for the band edges that are marked so", "program": "dft", "known_error": "Magnets with a gap are untested, and on ten faces of other crystals ionisation energies were on average 0.8 eV too low in r²SCAN and 0.4 eV off in HSE06, and up to 1.7 and 1.1 too low."}, "notes": ["Those differ slightly, which adds to the error of any difference between the runs, and can by itself fail a check.", "The slab was started in the crystal's magnetic order, and no other was tried at the face.", "Layers, chains or molecules can stay where the learned potential left them, with forces under the limit, so the outer atoms' moves are unsure.", "The moments are sizes, for each element's outermost atoms, however deep those lie. Each is within a sphere whose radius is about 0.4 of its atom's shortest bond, so a change in that bond at the face changes the value by that alone.", "The cut breaks no bond between nearest neighbours.", "The slab's atoms weren't shaken in DFT, so any distortion that orders the orbitals at the face may have been missed. In our tests with a U on six faces whose ions have a choice of orbitals, shaking lowered two surface energies, by 12 and 23%.", "The slab is bare and stoichiometric. A learned potential (PET-OMat) chose its cut and starting positions, from which r²SCAN+rVV10 relaxed it, with its middle held. A reconstruction may have been missed.", "The values leave out spin–orbit coupling.", "The remaining notes are on the crystal's structure and ground state.", "Without a U, the gap in r²SCAN+rVV10 of a compound with moments on an open d shell can be several times too narrow.", "r²SCAN+rVV10 can choose the wrong magnetic order, or give one to a crystal that really has none."], "values": {"surface_energy_J_per_m2": 0.17, "cleavage_energy_meV_per_A2": 20.7, "ionisation_energy_eV": 6.15, "electron_affinity_eV": 5.36, "ionisation_energy_hse06_eV": 6.35, "electron_affinity_hse06_eV": 5.27, "gap_at_face_eV": 0.79, "tensile_surface_stress_averaged_over_directions_N_per_m": 0.1, "outer_atoms_move_out_from_slab_middle_A": {"S": 0.01}, "moment_within_spheres_of_topmost_atoms_μB": {"Mn": 3.02}, "their_moment_within_spheres_in_the_crystal_μB": {"Mn": 3.02}}, "structure": {"cell": {"a": 15.04, "b": 3.42, "c": 6.907, "beta": 104.62}, "sites": [["Mn", "4i", 0.3313, 0, 0.6645], ["Pt", "2a", 0, 0, 0], ["S", "4i", 0.1639, 0, 0.0993], ["S", "4i", 0.1709, 0, 0.5698], ["S", "4i", 0.4925, 0, 0.7578]], "relaxed_in": "r²SCAN+rVV10", "starting_structure": "a calculated one from the Alexandria database", "slab": {"atoms": 54, "thickness_A": 17.1, "surface_cell": {"a": 3.42, "b": 17.67, "gamma": 90.0}}}, "ground_state": {"method": "r²SCAN+rVV10", "program": "dft", "energy_above_hull_meV_per_atom": 20, "magnetic_order": "antiferromagnetic"}, "run_times": {"this_property": ["The learned potential PET-OMat, first guess at the structure, which DFT may not use (18 atoms): 10 s on 4 vCPUs (Intel Xeon).", "The learned potential PET-OMat, screening and relaxations of candidate slabs, 2 runs: 3.8 min (at most 200 atoms, 3 faces) and 5.5 min (at most 96 atoms, 13 faces) on 16 vCPUs (AMD EPYC).", "r²SCAN+rVV10 relaxation in a fixed cell, 2 runs (14 k-points, spin-polarised, cell with vacuum): 40 s (36 atoms, 4 steps) and 42 s (54 atoms, 2 steps) on 16 vCPUs (AMD EPYC).", "r²SCAN+rVV10 single point, 4 runs (spin-polarised): from 12 s (36 atoms, 5 k-points, cell with vacuum) to 52 s (54 atoms, 18 k-points, cell with vacuum) on 16 vCPUs (AMD EPYC), summing to 1.8 min.", "r²SCAN+rVV10 single point with band energies, 2 runs (spin-polarised): 11 s (18 atoms, 60 k-points, bands at 1 k-point) and 93 s (54 atoms, 18 k-points, bands at 23 k-points, cell with vacuum) on 16 vCPUs (AMD EPYC).", "r²SCAN+rVV10 single point with band energies (18 atoms, 24 k-points, bands at 1 k-point, spin-polarised): 18 s on 4 vCPUs (AMD EPYC).", "HSE06 single point with band energies (18 atoms, 24 k-points, bands at 6 k-points, spin-polarised): 70 s on 16 vCPUs (AMD EPYC).", "PBEsol+U single point, 6 runs (18 atoms, 10 k-points, spin-polarised): 9 to 15 s each on 4 vCPUs (AMD EPYC), summing to 72 s.", "PBEsol+U search for the lowest filling of the orbitals (18 atoms, 10 k-points, spin-polarised, light settings): 9 s on 4 vCPUs (AMD EPYC).", "HSE06 single point with band energies (18 atoms, 24 k-points, bands at 6 k-points, spin-polarised): 5.9 min on 16 vCPUs (AMD EPYC).", "HSE06 single point (36 atoms, 5 k-points, spin-polarised, cell with vacuum): 2.1 min on 16 vCPUs (AMD EPYC).", "Together these used 6.4 vCPU-hours."]}}